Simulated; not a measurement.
{"material": "amorphous SiO₂/largely crystalline HfO₂ with an oxide layer of 75% Th and 25% Al", "family": "dipole layers between amorphous silica and largely crystalline hafnia", "design": {"dopant": "Th", "codopant": "Al", "share": 25}, "added_cations_1e14_per_cm2": {"Al": 1.81, "Th": 5.44}, "method": "Learned potentials made this structure. NEP89 quenched the two films, and PET-MAD relaxed them, and then, with every mass set to 25 u, melted the middle of the stack at 5000 K, held it at 3200 K for 4.5 ps, cooled it to 1400 K in 9 ps and then to 100 K, and relaxed it. r²SCAN at 500 eV (PAW, Γ point, dipole correction) then relaxed it for up to 12 steps, towards 0.12 eV/Å. Atoms tagged 0 stayed where the potentials put them, and those tagged 2 moved as one body. The undoped stacks' and crystalline oxides' values were calculated beforehand in the DFT code, with the same PAW files. A threshold shift is the vacuum step of a blank, which is the same stack with a layer of HfO₂, less this stack's.", "check_against_measurements": "This method missed its check: for six elements, differences between mean shifts were 0.32 V off, where 0.25 was allowed and predicting no change gives 0.44. That supports a large change's direction, and not its size. The other quantities are unchecked. Measured with Al alone, in other stacks: +40 mV for each 10¹⁴/cm² (Suarez-Segovia et al., IEEE Electron Device Letters), and +0.12 V for 0.56 nm of its oxide (Zheng et al., IEEE Transactions on Electron Devices, 2022). No measured shift was compared for Th.", "limits": "There is no silicon channel, gate metal or fixed charge, and the layer was put at the interface by hand. The potentials have no explicit long-range electrostatics. PET-MAD's energies favour large dipoles more than r²SCAN's do, so it probably exaggerates differences between layers. The slab's free faces can set its gap. The melt's height is fixed by an assumed volume for each oxide, which the added thickness mostly repeats.", "note": "This is one small glass. Its step scatters from glass to glass by 0.6 to 1.2 V, depending on the layer, so only the mean of many is a prediction. A state's shares are as the DFT code divides it among the atoms, and another division would give other shares.", "zero_of_the_shifts": "The blank only adds HfO₂ to HfO₂, which should shift nothing, yet its vacuum step lies 0.26 ± 0.05 V from that of the stack with no layer, for an unknown cause. So the zero of these shifts is unsure by about that much, and those from the blank were mostly more negative than the measured ones. This layer's mean shift is negative from the blank and positive from the stack with no layer, so the calculation doesn't show which way it moves a threshold.", "threshold_shift_of_all_cells_V": {"mean": -0.252, "standard_error": 0.064, "cells": 127, "mean_from_the_stack_with_no_layer": 0.019}, "r2SCAN": {"vacuum_step_hafnia_less_silica_eV": -1.918, "slab_gap_eV": 3.927, "highest_filled_state_shares": {"O": 0.92, "Si": 0.0, "Hf": 0.01, "Th": 0.06, "Al": 0.01}, "lowest_empty_state_shares": {"O": 0.4, "Si": 0.0, "Hf": 0.6, "Th": 0.0, "Al": 0.0}, "threshold_shift_V": 0.241, "largest_force_left_eV_per_angstrom": 0.079, "dopants": {"Al": {"effective_coordination_number": 3.98, "oxygen_bond_angstrom": 1.784, "share_of_its_oxygens_on_Si": 0.14, "share_of_its_oxygens_on_Hf": 0.57}, "Th": {"effective_coordination_number": 5.44, "oxygen_bond_angstrom": 2.33, "share_of_its_oxygens_on_Si": 0.39, "share_of_its_oxygens_on_Hf": 0.43}}, "Si_O_Si_bridges": 43, "oxygens_on_one_Si": 10, "O_O_bonds": 0}, "structure_from_the_learned_potentials": {"cell_angstrom": [10.5, 10.5, 29.0], "elements": "O O O O Si O O Si Si Si O O Si O O O O Si Si O O O O O Si Si O Si O O O O O Si Si Si O Si Si Si Si O O O O O O Si O O O O O O O O O O Si Si Si O O Si O O Si O O O Si O O O Hf O O Hf O O O Hf O O Hf O Hf Hf O O O O Hf Hf Hf O O O Hf Hf O O O O O O O Hf Hf Hf Hf O O Hf Hf O O O O Hf O O Hf Hf O Hf O Hf O O O Hf O O O O O O Hf O O O O O O O O Th Th O Th O O Th O O O O Th O Al Al O O Th O O", "tags": "01001011111001110110111010011010100000000111001001101010000100000110111021211212122221222112111221122222221111111222111112112112121212122222121111111111111111111111111", "positions_angstrom": [[6.782, 2.084, 7.303], [10.438, 7.496, 9.919], [2.41, 1.189, 8.1], [6.141, 0.869, 5.063], [4.932, 7.045, 11.0], [6.708, 7.78, 6.332], [0.001, 8.201, 12.696], [0.128, 2.063, 11.011], [0.733, 7.604, 11.367], [0.722, 4.66, 12.449], [5.801, 4.874, 13.544], [4.824, 8.987, 5.184], [7.979, 6.825, 6.75], [5.086, 2.66, 11.99], [4.622, 5.974, 9.818], [2.024, 8.63, 11.273], [10.348, 5.186, 7.985], [2.848, 1.919, 9.486], [9.556, 6.452, 8.978], [9.706, 1.882, 7.706], [4.15, 3.219, 14.465], [8.793, 8.077, 15.249], [8.626, 5.639, 10.02], [5.014, 4.557, 7.5], [6.441, 2.285, 11.038], [10.426, 5.354, 6.37], [1.465, 5.712, 5.918], [5.438, 3.328, 13.441], [2.419, 9.224, 8.882], [2.702, 5.34, 8.196], [2.39, 7.65, 14.792], [10.083, 3.88, 5.813], [10.27, 3.579, 11.609], [9.359, 0.531, 8.54], [7.016, 2.098, 5.69], [4.957, 0.007, 5.791], [5.346, 5.989, 5.242], [6.513, 0.741, 8.16], [1.21, 9.049, 7.823], [5.143, 7.518, 5.851], [9.977, 2.309, 6.159], [0.568, 1.197, 12.293], [1.484, 2.416, 10.175], [5.122, 0.838, 16.223], [9.336, 6.486, 5.874], [7.905, 10.429, 8.179], [8.208, 5.565, 12.733], [2.366, 6.455, 7.068], [0.948, 1.643, 5.824], [2.199, 4.031, 12.768], [6.197, 1.412, 9.666], [7.331, 5.355, 6.939], [4.522, 8.568, 10.478], [8.602, 1.874, 5.35], [7.061, 3.813, 10.926], [1.222, 7.476, 7.614], [6.362, 3.542, 5.29], [3.753, 7.246, 6.714], [2.174, 0.802, 6.504], [6.721, 0.835, 13.579], [5.979, 4.816, 6.22], [10.334, 9.829, 8.099], [5.356, 10.391, 7.389], [4.13, 4.898, 8.816], [1.809, 9.721, 6.476], [6.502, 6.66, 11.208], [7.586, 5.39, 11.252], [3.577, 0.885, 5.684], [9.599, 1.158, 10.066], [7.224, 1.272, 12.061], [3.105, 9.4, 10.31], [8.545, 7.534, 8.069], [7.608, 5.427, 22.11], [1.16, 2.474, 15.058], [2.356, 6.546, 22.407], [2.381, 6.655, 20.264], [6.011, 5.258, 16.371], [9.358, 1.294, 22.408], [9.727, 9.157, 19.508], [7.606, 7.953, 21.918], [7.512, 4.342, 18.292], [4.106, 3.962, 23.507], [4.098, 2.706, 21.924], [5.857, 7.918, 23.87], [2.356, 1.297, 22.408], [5.881, 7.136, 20.121], [5.859, 6.544, 22.402], [4.106, 9.211, 23.505], [2.359, 5.112, 23.937], [4.45, 9.726, 19.026], [6.967, 1.942, 17.963], [0.604, 7.952, 21.921], [7.838, 8.108, 19.789], [0.567, 4.203, 15.727], [4.133, 2.952, 19.852], [5.86, 5.11, 23.93], [0.605, 2.703, 21.926], [7.405, 9.918, 19.228], [5.947, 0.189, 18.132], [5.858, 1.295, 22.407], [9.358, 2.667, 23.878], [2.354, 7.919, 23.876], [5.857, 10.359, 23.933], [2.358, 10.361, 23.934], [4.106, 0.18, 22.115], [7.606, 2.703, 21.923], [5.832, 1.619, 20.284], [9.309, 5.344, 18.335], [7.492, 2.899, 19.767], [0.585, 2.745, 19.689], [3.938, 7.998, 19.813], [4.262, 4.255, 18.103], [7.718, 6.853, 18.228], [0.607, 9.208, 23.505], [7.608, 9.207, 23.504], [9.358, 10.357, 23.935], [9.413, 3.973, 19.869], [0.643, 1.071, 18.463], [4.019, 6.772, 18.221], [2.549, 0.264, 18.485], [9.37, 6.702, 20.261], [7.608, 0.178, 22.116], [2.389, 5.374, 18.26], [5.913, 5.652, 18.469], [9.356, 7.916, 23.873], [0.634, 7.81, 19.826], [2.411, 1.544, 20.299], [7.609, 3.961, 23.503], [2.127, 9.143, 19.643], [9.356, 5.11, 23.932], [4.056, 1.708, 18.244], [0.608, 3.959, 23.51], [5.383, 7.366, 14.728], [5.856, 2.67, 23.875], [5.81, 4.245, 20.056], [0.608, 0.176, 22.115], [0.609, 5.425, 22.117], [2.356, 2.67, 23.88], [9.359, 6.544, 22.404], [4.098, 7.955, 21.921], [9.197, 1.465, 20.042], [4.106, 5.429, 22.116], [2.295, 4.006, 19.758], [0.642, 6.585, 18.223], [6.557, 2.414, 14.24], [4.024, 6.724, 12.272], [3.804, 3.276, 9.384], [5.445, 2.959, 16.532], [2.412, 1.799, 13.368], [0.547, 3.98, 17.891], [3.711, 5.888, 14.234], [9.228, 5.117, 16.27], [0.168, 5.045, 13.939], [0.616, 8.88, 14.663], [7.769, 0.02, 14.451], [2.61, 9.81, 16.774], [5.234, 0.171, 13.571], [1.052, 6.036, 11.645], [7.559, 6.204, 14.782], [9.15, 10.299, 16.996], [8.002, 9.559, 15.923], [9.472, 0.212, 18.669], [6.418, 9.276, 16.714], [2.266, 10.236, 14.138], [4.334, 9.386, 15.262], [2.298, 5.118, 16.203], [3.323, 0.574, 10.458]]}, "structure_after_r2SCAN": {"cell_angstrom": [10.5, 10.5, 29.0], "elements": "O O O O Si O O Si Si Si O O Si O O O O Si Si O O O O O Si Si O Si O O O O O Si Si Si O Si Si Si Si O O O O O O Si O O O O O O O O O O Si Si Si O O Si O O Si O O O Si O O O Hf O O Hf O O O Hf O O Hf O Hf Hf O O O O Hf Hf Hf O O O Hf Hf O O O O O O O Hf Hf Hf Hf O O Hf Hf O O O O Hf O O Hf Hf O Hf O Hf O O O Hf O O O O O O Hf O O O O O O O O Th Th O Th O O Th O O O O Th O Al Al O O Th O O", "tags": "01001011111001110110111010011010100000000111001001101010000100000110111021211212122221222112111221122222221111111222111112112112121212122222121111111111111111111111111", "positions_angstrom": [[6.782, 2.084, 7.303], [10.44, 7.41, 9.946], [2.41, 1.189, 8.1], [6.141, 0.869, 5.063], [4.963, 7.011, 11.029], [6.708, 7.78, 6.332], [0.089, 8.085, 12.704], [0.078, 1.995, 10.973], [0.778, 7.504, 11.371], [0.779, 4.525, 12.364], [5.72, 4.532, 13.393], [4.824, 8.987, 5.184], [7.979, 6.825, 6.75], [5.106, 2.359, 11.875], [4.582, 5.928, 9.878], [2.066, 8.517, 11.193], [10.348, 5.186, 7.985], [2.86, 1.891, 9.483], [9.544, 6.421, 8.977], [9.706, 1.882, 7.706], [4.112, 2.77, 14.298], [8.744, 7.626, 15.009], [8.597, 5.566, 9.964], [5.014, 4.557, 7.5], [6.494, 2.174, 10.958], [10.426, 5.354, 6.37], [1.465, 5.712, 5.918], [5.422, 2.981, 13.335], [2.459, 9.219, 8.838], [2.702, 5.34, 8.196], [2.458, 7.295, 14.657], [10.083, 3.88, 5.813], [10.258, 3.513, 11.541], [9.359, 0.531, 8.54], [7.016, 2.098, 5.69], [4.957, 0.007, 5.791], [5.346, 5.989, 5.242], [6.513, 0.741, 8.16], [1.21, 9.049, 7.823], [5.143, 7.518, 5.851], [9.977, 2.309, 6.159], [0.451, 1.049, 12.208], [1.492, 2.313, 10.211], [4.94, 0.241, 15.945], [9.336, 6.486, 5.874], [7.905, 10.429, 8.179], [8.194, 5.305, 12.672], [2.366, 6.455, 7.068], [0.948, 1.643, 5.824], [2.255, 3.836, 12.621], [6.131, 1.329, 9.628], [7.331, 5.355, 6.939], [4.572, 8.525, 10.441], [8.602, 1.874, 5.35], [7.016, 3.716, 10.809], [1.222, 7.476, 7.614], [6.362, 3.542, 5.29], [3.753, 7.246, 6.714], [2.174, 0.802, 6.504], [6.905, 0.533, 13.35], [5.979, 4.816, 6.22], [10.334, 9.829, 8.099], [5.356, 10.391, 7.389], [4.13, 4.898, 8.816], [1.809, 9.721, 6.476], [6.527, 6.574, 11.197], [7.573, 5.272, 11.193], [3.577, 0.885, 5.684], [9.533, 1.153, 10.039], [7.393, 1.184, 11.911], [3.14, 9.324, 10.27], [8.545, 7.534, 8.069], [7.497, 4.64, 21.849], [1.128, 2.035, 14.792], [2.245, 5.759, 22.146], [2.269, 5.914, 20.006], [5.861, 4.589, 16.219], [9.247, 0.507, 22.147], [9.609, 8.421, 19.221], [7.495, 7.166, 21.657], [7.407, 3.634, 18.09], [3.995, 3.175, 23.246], [3.987, 1.919, 21.662], [5.746, 7.132, 23.608], [2.245, 0.51, 22.147], [5.775, 6.399, 19.885], [5.747, 5.758, 22.14], [3.995, 8.424, 23.243], [2.248, 4.325, 23.675], [4.313, 8.908, 18.555], [6.89, 1.234, 17.717], [0.492, 7.165, 21.659], [7.725, 7.382, 19.522], [0.5, 3.697, 15.53], [4.023, 2.188, 19.619], [5.749, 4.323, 23.669], [0.494, 1.916, 21.664], [7.271, 9.162, 18.922], [5.835, -0.491, 17.841], [5.747, 0.508, 22.145], [9.246, 1.88, 23.617], [2.243, 7.132, 23.615], [5.746, 9.572, 23.672], [2.247, 9.574, 23.673], [3.995, -0.607, 21.853], [7.495, 1.916, 21.661], [5.724, 0.826, 20.03], [9.202, 4.62, 18.125], [7.393, 2.149, 19.521], [0.494, 2.031, 19.452], [3.828, 7.28, 19.548], [4.13, 3.529, 17.942], [7.591, 6.158, 17.952], [0.496, 8.421, 23.244], [7.496, 8.42, 23.242], [9.247, 9.57, 23.674], [9.308, 3.203, 19.633], [0.546, 0.378, 18.268], [3.92, 6.038, 18.014], [2.447, -0.455, 18.224], [9.254, 5.953, 19.997], [7.496, -0.609, 21.855], [2.294, 4.657, 18.087], [5.802, 4.93, 18.274], [9.245, 7.129, 23.612], [0.52, 7.088, 19.568], [2.325, 0.77, 20.056], [7.498, 3.174, 23.242], [2.024, 8.405, 19.371], [9.245, 4.323, 23.671], [3.966, 0.955, 18.023], [0.496, 3.172, 23.248], [5.363, 6.867, 14.726], [5.745, 1.883, 23.613], [5.712, 3.464, 19.848], [0.496, -0.611, 21.854], [0.498, 4.638, 21.855], [2.245, 1.883, 23.619], [9.248, 5.757, 22.142], [3.987, 7.168, 21.659], [9.076, 0.688, 19.822], [3.995, 4.642, 21.854], [2.185, 3.252, 19.578], [0.53, 5.883, 17.985], [6.547, 2.049, 14.117], [4.097, 6.78, 12.346], [3.782, 3.263, 9.381], [5.35, 2.342, 16.325], [2.411, 1.483, 13.056], [0.475, 3.311, 17.678], [3.594, 5.472, 14.105], [9.124, 4.482, 16.084], [0.274, 4.817, 13.881], [0.704, 8.674, 14.735], [7.987, -0.214, 14.246], [2.209, 9.285, 16.448], [5.525, -0.302, 13.237], [1.138, 5.926, 11.623], [7.482, 5.794, 14.742], [9.248, 9.7, 16.717], [8.039, 9.136, 15.606], [9.408, -0.492, 18.43], [6.461, 8.836, 16.322], [2.439, 9.924, 13.845], [4.374, 8.916, 14.757], [2.252, 4.554, 16.035], [3.306, 0.514, 10.474]]}, "run_times": ["melt and quench of 2 cells with the learned potential PET-MAD, 64 runs (167 atoms): 3,600 to 5,682 s each on 4 vCPUs (AMD EPYC).", "r²SCAN relaxation, 127 runs (167 atoms): 162 to 1,112 s each on 16 vCPUs (AMD EPYC, Intel Xeon).", "HSE06 single point, 4 runs (167 atoms): 688 to 862 s each on 16 vCPUs (AMD EPYC, Intel Xeon)."]}